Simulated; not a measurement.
{"formula": "Sc6Pd5", "space_group": "Cmmm", "property": "orbital make-up of the electronic states", "method": {"name": "r²SCAN, with Löwdin's projections of the states", "program": "our DFT code", "known_error": "In our tests on 61 crystals, our DFT code and VASP agreed within 0.05 eV on a centre and 1 point on a share nine times in ten, but another choice of orbitals often changes a share by 10 to 60% of itself, and typically moves a centre by 0.1 eV, or by 0.3 for an early metal's d and 0.7 for a metal's p."}, "notes": ["Our DFT code projects the states on free atoms' orbitals, made orthogonal by Löwdin's method, and our own script averages over energy, so counts and shares are approximate.", "A shell's centre is the mean energy of the middle 80% of its filled states, over all its element's atoms, and its marks are the means around their 10% and 90% points. Its count includes its share of the bonds, so a formally empty shell has one too.", "Energies are from the Fermi level, and states are counted down to −12 eV, or −17 for Sc 3d. A shell may have gaps between its marks, so its centre is a mean and needn't be a level. Weight in a distant band can pull a mark far out, and the centre too.", "Densities of states are of both spins, and are converged to about 5%, except beside narrow peaks and in dips. Those at the Fermi level are averaged over about 0.1 eV, so beside a steep edge they take in its tail.", "The rest of the states lies in shells that aren't named, such as most elements' outer s, or in no orbital, as between the atoms. Most metals' empty p shells aren't projected on, so their neighbours' counts and shares take in part of that weight.", "The d shell of Sc is wide enough to take in part of the neighbours' states, so its weight in the filled states and at the Fermi level can be too high."], "values": {"filled_shells": {"Sc 3d": {"electrons_per_atom": 1.8, "centre_eV": -2.13, "lower_mark_eV": -4.5, "upper_mark_eV": -0.2}, "Pd 4d": {"electrons_per_atom": 9.3, "centre_eV": -3.78, "lower_mark_eV": -4.6, "upper_mark_eV": -2.8}}, "states_at_the_fermi_level_per_eV_per_atom": 0.57, "mean_states_per_eV_per_atom_in_ranges_from_the_fermi_level": {"−1.5 to 0 eV": 0.54, "−0.3 to 0 eV": 0.64, "0 to 0.3 eV": 0.61, "0 to 1.5 eV": 1.17}, "shares_at_the_fermi_level_percent": {"Sc 3d": 58, "Pd 4d": 11, "the rest": 31}, "states_at_the_fermi_level_per_eV_per_atom_of_its_element": {"Sc 3d": 0.6, "Pd 4d": 0.14}}, "structure": {"cell": {"a": 4.615, "b": 13.86, "c": 6.557}, "sites": [["Sc", "4k", 0, 0, 0.2554], ["Sc", "8n", 0, 0.3366, 0.2534], ["Pd", "2b", 0.5, 0, 0], ["Pd", "4i", 0, 0.1705, 0], ["Pd", "4j", 0, 0.1694, 0.5]], "relaxed_in": "r²SCAN", "starting_structure": "a calculated one from the Alexandria database"}, "ground_state": {"method": "r²SCAN", "program": "our DFT code", "energy_above_hull_meV_per_atom": 46, "magnetic_order": "none"}, "notes_on_the_results": {"notes": ["Within 1.5 eV of the Fermi level the density of states, per eV and atom and averaged over about 0.1 eV, is highest (1.83) at +1.20 eV. Within 1.5 eV of the Fermi level it is lowest (0.35) at the lower end of that range."]}, "run_times": {"this_property": ["Our DFT code, r²SCAN single point with density of states (11 atoms, 384 k-points, 2,250-point k-mesh for the density of states): 48 s on 16 vCPUs (AMD EPYC)."]}}